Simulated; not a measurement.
{"property": "adsorption energy", "adsorbate": "H2O", "adsorbate_name": "water", "adsorbate_formula": "H2O", "surface": "bare hexagonal La₂O₃(0001)", "series": ["Adsorption of the hydrides of C, N, O and F on bare hexagonal La₂O₃(0001), changing the element", "Adsorption of water and the alcohols, ROH, on bare hexagonal La₂O₃(0001), changing the group R", "Adsorption of OHx on bare hexagonal La₂O₃(0001), changing the number of H", "Adsorption of oxidants on bare hexagonal La₂O₃(0001), changing the oxidant", "Adsorption of H2O on bare oxides, changing the oxide", "Adsorption of H2O on hexagonal La₂O₃(0001), changing how the surface is ended"], "definition": "The energy of the slab with one adsorbate, less those of the relaxed clean slab and the free adsorbate, so that a negative one means binding. It has no zero-point, thermal or spin–orbit term.", "method": "Plane-wave PAW DFT, with a dipole correction and Gaussian smearing of 0.01 eV, extrapolated to none. r²SCAN+rVV10 relaxed the slabs at a cutoff of 570 eV with the Γ point. rev-vdW-DF2, RPBE-D3, HSE06-D3 and ωB97M-V are self-consistent single points on those structures, at 510 eV (570 for ωB97M-V). D3 is the dftd3 library's, with zero damping for RPBE and Becke–Johnson damping for HSE06. The free adsorbate is in a box, at Γ. The DFT code's cutoffs are the middle of a smooth edge, and its single points have its search for lower electronic states. The slab's runs have no spin, and that with the adsorbate was tested for a magnetic state.", "slab": "The slab was cut from the bulk crystal, with 2 layers of five planes, of which the lowest is held. Its back is bare and relaxed. Its cell has 54 O and 36 La, and one adsorbate on one side, which is 0.83 per nm².", "search": "The learned potential PET-MAD with D3 proposed poses from 80 starts and 24 further moves. DFT took a few steps in 8 trials, and went on to relax 5. The search was for the whole molecule, and didn't look for its reactions, whose products may lie much lower. Starts were put in contact, so a barrier may lie between the gas and a structure here.", "known_errors": "Against 25 measured energies of small molecules on bare MgO, TiO₂ and ZnO, r²SCAN+rVV10 passed our check. It missed them by 0.12 eV on average (20% of their mean), always binding too strongly, and changes between like cases by 0.08 eV (23%). The other methods' errors in the energies were 9% in rev-vdW-DF2, 17% in RPBE-D3, 24% in HSE06-D3 and 19% in ωB97M-V. In 76 adsorptions of molecules on silicon and, less often, its oxide and nitride, mostly weak ones, the mean differences from our values corrected to CCSD(T) were 8% (0.05 eV) for r²SCAN+rVV10, 10% for rev-vdW-DF2, 12% for ωB97M-V, 15% for RPBE-D3 and 17% for HSE06-D3. In 70 random cases, two searches that were at least as thorough as this one differed by over 0.05 eV in five (by up to 1.2 eV, or about 50%), and in a sixth only one of them found a minimum with the molecule whole. So a lower structure is missed in a few per cent or more. In 25 cases, 1.3 to 2 times the area moved the energy by 0.02 eV on average (1%), and 0.19 at most. In 27 cases on nine crystalline faces, a slab half as thick again moved it by 0.01 eV on average (1%) and 0.08 at most, but on rutile TiO₂(110) the thickness moved it by up to 0.3 eV (12%).", "adsorption_energy_eV": {"r²SCAN+rVV10": -0.7, "rev-vdW-DF2": -0.61, "RPBE-D3": -0.5, "HSE06-D3": -0.7, "ωB97M-V": -0.66}, "agreement": "The 5 functionals agree on the sign. They span 0.20 eV, or 29% of r²SCAN+rVV10's value.", "log10_of_the_desorption_rate_per_s": {"about": "Only an estimate, which takes the binding energy for the barrier. Its prefactor of 1e15 per second is assumed, and could be off by two or three powers of ten. Each 0.1 eV of error in the energy is about another, and r²SCAN+rVV10 mostly binds too strongly, so the true rate is probably higher, and may lie outside the range. A reaction may come first.", "150 °C": {"r²SCAN+rVV10": 7, "range_over_the_functionals": [7, 9]}, "300 °C": {"r²SCAN+rVV10": 9, "range_over_the_functionals": [9, 11]}}, "in_r²SCAN+rVV10": {"geometry": {"about": "A bond here is a distance within 0.4 Å of the sum of two covalent radii, or 0.3 Å with H.", "binding": "Its O is bonded to 1 La of the surface; 1 of its H is bonded to 1 La of the surface. It donates 1 hydrogen bond.", "bonds_to_the_surface": {"adsorbate O (which had bonds to 2 H) to surface La (which had bonds to 6 O)": {"ang": [2.66], "bond_index_ICOBI": [0.27]}, "adsorbate H (which had bonds to 1 O) to surface La (which had bonds to 6 O)": {"ang": [2.62], "bond_index_ICOBI": [0.02]}}, "hydrogen_bonds_ang": [{"adsorbate O–H···O": 1.7}], "height_of_its_lowest_O_over_the_outermost_O_ang": 2.03, "its_most_changed_bonds_free_and_adsorbed_ang": {"O–H": [[0.96, 0.999], [0.96, 0.961]]}, "angles_free_and_adsorbed_deg": {"at its bonded O": [[104.4], [107.4]]}, "largest_move_in_the_slab_but_for_H_ang": {"O": 0.12}, "shortest_distance_to_its_periodic_images_ang": 10.56}, "parts_of_the_energy_eV": {"straining_the_slab": 0.08, "straining_the_adsorbate": 0.04, "joining_the_two_in_those_shapes": -0.82}, "rVV10's_term_within_the_whole_eV": -0.1, "bader_charges_e": {"net_on_the_adsorbate's_atoms": -0.03, "at_its_closest_bonds_before_and_after": {"adsorbate O (which had bonds to 2 H)": [-1.14, -1.23], "adsorbate H (which had bonds to 1 O)": [0.57, 0.62], "surface La (which had bonds to 6 O)": [2.09, 2.1]}}, "dipole_of_the_free_adsorbate_debye": 1.84, "shift_of_the_vacuum_level_on_adsorption_eV": -0.01, "vibrations": {"about": "Harmonic and unscaled. The slab is fixed. Modes against the surface are rough, and those under 100 cm⁻¹ aren't listed.", "free_per_cm": [3914, 3808, 1639], "adsorbed_per_cm": [3850, 3088, 1602, 884, 480, 333, 214, 147], "change_of_zero_point_energy_on_adsorption_eV": 0.08}, "other_relaxed_structures": [{"binding": "Its O is near enough to the surface's La for a long or partial bond. It donates 2 hydrogen bonds.", "closest_bonds": ["adsorbate O (which had bonds to 2 H) to surface La (which had bonds to 6 O), 3.14 Å"], "energy_from_the_same_zero_eV": -0.53}], "structure": {"about": "In Å, from the slab's nearest atom, with z along the outward normal.", "cell_ang": [[11.786, 0.0, 0.0], [-5.893, 10.207, 0.0], [0.0, 0.0, 27.0]], "adsorbate": ["O -1.50 -0.86 1.93", "H -1.21 -1.65 2.40", "H -0.69 -0.48 1.47"], "nearest_atoms_of_the_slab": ["O 0.00 0.00 0.00", "La -2.05 -1.18 -0.66", "O -2.03 -3.46 -0.11", "O -4.03 -0.02 -0.21", "La 1.91 -1.16 -0.72", "La -0.06 2.25 -0.70", "O -0.07 -2.26 -2.19", "O -1.97 1.11 -2.20", "O 1.89 -3.43 -0.09", "O -2.03 3.38 -0.10"]}}, "orbital_levels_from_the_vacuum_eV": {"about": "A thin slab's edges differ from a thick crystal's, and may be those of either face. An empty level within 1.2 eV of the vacuum is left out.", "r²SCAN+rVV10": {"clean_slab_over_the_whole_zone": {"highest_filled": -5.74, "lowest_empty": -1.34}, "free_adsorbate": {"highest_filled": -7.59}, "clean_slab_on_the_mesh": {"highest_filled": -5.81, "lowest_empty": -1.34}, "with_the_adsorbate_on_the_mesh": {"highest_filled": -5.8, "lowest_empty": -1.34, "shares_of_those_on_the_adsorbate": [0.0, 0.0]}}, "HSE06": {"clean_slab_over_the_whole_zone": {"highest_filled": -6.36}, "free_adsorbate": {"highest_filled": -8.68}, "clean_slab_on_the_mesh": {"highest_filled": -6.44}, "with_the_adsorbate_on_the_mesh": {"highest_filled": -6.44, "shares_of_those_on_the_adsorbate": [0.0]}}}, "runs_below": "They are those on the slab with its adsorbate, and any that ran out of memory. The references' had like inputs, and are left out with their warnings. The first steps were stopped after six on purpose, which the DFT code can call a failure.", "run_times": ["search for poses with the learned potential PET-MAD-S 1.6.0 and D3 (93 atoms): 434 s on 16 vCPUs (AMD EPYC).", "r²SCAN+rVV10 first steps from several poses in the DFT code, 2 runs (93 atoms): 340 to 398 s each on 8 vCPUs (AMD EPYC).", "r²SCAN+rVV10 relaxation, 5 runs (93 atoms): 51 to 179 s each on 8 vCPUs (AMD EPYC, Intel Xeon).", "r²SCAN+rVV10 forces at displaced structures, for vibrations, in the DFT code (93 atoms): 815 s on 8 vCPUs (Intel Xeon).", "r²SCAN+rVV10 single point, 2 runs (93 atoms): 162 to 215 s each on 8 vCPUs (AMD EPYC).", "rev-vdW-DF2 and RPBE single points (93 atoms): 39 s on 8 vCPUs (AMD EPYC).", "HSE06 single point (93 atoms): 12 s on one H200.", "ωB97M-V single point (93 atoms): 23 s on one H200."]}